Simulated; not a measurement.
{"formula": "V2O5", "space_group": "C2/m", "property": "Seebeck coefficient against doping and temperature", "of": {"carriers": "electrons"}, "method": {"name": "Boltzmann equation at a constant relaxation time, on r²SCAN's bands with spin–orbit coupling", "program": "The DFT code and BoltzTraP2 26.3.1", "known_error": "In our only tests with gaps over 1 eV in r²SCAN, on three oxides and TiCoSb, whose gaps reach 2.2 eV, it fell short of all 14 measured coefficients, typically by a third. Our checks add no k-points between the lines that a note describes, so a value can occasionally be off by several times what they show, above all where many bands cross near an edge, as in a supercell."}, "notes": ["Each mass is that of one parabolic band with as many electrons and the same conductivity or Seebeck coefficient.", "While one sign of carrier conducts, the coefficient depends on how the relaxation time changes with energy, and not on its length. The second set of values has scattering in proportion to the density of states, which in doped crystals missed measurements by more, nearly always falling short, and sometimes had the wrong sign.", "The highest power factor is sought among the dopings of 10¹⁷ to 10²¹ per cm³ that give the coefficient the carriers' own sign, and leave the Fermi level within 0.5 eV of the gap.", "Doping only moves the Fermi level in the static crystal's bands, which is crude at 10²¹ per cm³. Phonon drag and polarons are left out, and whether the crystal can be so doped or so heated isn't calculated.", "The remaining notes are on the crystal's structure and ground state.", "The gap in r²SCAN is typically 20 to 30% too narrow, by our tests."], "caution": "Some of these results are doubtful; see the notes after them.", "values": {"net_doping_per_cm3": [1e+18, 1e+19, 1e+20, 1e+21], "seebeck_coefficient_microvolt_per_K": {"300 K": [-633, -435, -238, -50], "600 K": [-685, -487, -288, -87], "900 K": [-715, -517, -318, -120]}, "seebeck_coefficient_with_scattering_by_density_of_states_microvolt_per_K": {"300 K": [-630, -432, -238, -79], "600 K": [-702, -503, -306, -101], "900 K": [-722, -523, -324, -110]}, "seebeck_coefficient_by_axis_microvolt_per_K": {"best conducting": {"300 K": [-639, -440, -243, -53], "600 K": [-690, -491, -292, -89], "900 K": [-718, -520, -321, -122]}, "second": {"300 K": [-583, -384, -181, 63], "600 K": [-611, -412, -210, 21], "900 K": [-637, -438, -238, -48]}, "third": {"300 K": [-676, -477, -270, 4], "600 K": [-704, -505, -305, -152], "900 K": [-794, -597, -400, -215]}}, "conductivity_over_relaxation_time_1e18_per_ohm_m_s": {"300 K": [0.014, 0.14, 1.3, 11], "600 K": [0.012, 0.12, 1.2, 11], "900 K": [0.011, 0.11, 1.1, 9.9]}, "conductivity_over_relaxation_time_by_axis_1e18_per_ohm_m_s": {"best conducting": {"300 K": [0.037, 0.37, 3.6, 33], "600 K": [0.034, 0.34, 3.4, 31], "900 K": [0.032, 0.32, 3.2, 29]}, "second": {"300 K": [0.004, 0.04, 0.36, 0.79], "600 K": [0.0021, 0.021, 0.19, 0.65], "900 K": [0.0014, 0.013, 0.13, 0.58]}, "third": {"300 K": [8.4e-05, 0.00085, 0.0091, 0.07], "600 K": [8.7e-05, 0.00087, 0.0087, 0.074], "900 K": [0.0001, 0.001, 0.01, 0.11]}}, "undoped_seebeck_coefficient_microvolt_per_K": {"900 K": -590}, "undoped_seebeck_coefficient_with_scattering_by_density_of_states_microvolt_per_K": {"900 K": -837}, "undoped_seebeck_coefficient_by_axis_microvolt_per_K": {"best conducting": {"900 K": -646}, "second": {"900 K": 134}, "third": {"900 K": 154}}, "undoped_conductivity_over_relaxation_time_1e18_per_ohm_m_s": {"900 K": 0.00018}, "undoped_conductivity_over_relaxation_time_by_axis_1e18_per_ohm_m_s": {"best conducting": {"900 K": 0.00049}, "second": {"900 K": 3.6e-05}, "third": {"900 K": 2.6e-06}}, "undoped_carriers_of_each_sign_per_cm3": {"900 K": 1.2e+16}, "fermi_level_above_the_conduction_band_bottom_eV": {"300 K": [-0.14, -0.08, -0.01, 0.11], "600 K": [-0.32, -0.2, -0.07, 0.11], "900 K": [-0.51, -0.33, -0.14, 0.09]}, "conductivity_mass_in_electron_masses": {"300 K": [2.1, 2.1, 2.1, 2.5], "600 K": [2.3, 2.3, 2.3, 2.6], "900 K": [2.5, 2.5, 2.6, 2.9]}, "seebeck_mass_in_electron_masses": {"300 K": [3.0, 2.9, 2.8, 1.7], "600 K": [2.2, 2.2, 2.1, 1.5], "900 K": [1.9, 1.9, 1.8, 1.5]}, "highest_power_factor_over_relaxation_time_1e10_W_per_m_K2_s": {"300 K": 8.5, "600 K": 13, "900 K": 17}, "doping_at_that_power_factor_per_cm3": {"300 K": 2e+20, "600 K": 3e+20, "900 K": 5e+20}, "seebeck_coefficient_at_that_power_factor_microvolt_per_K": {"300 K": -173, "600 K": -184, "900 K": -182}, "gap_of_these_bands_eV": 1.77}, "structure": {"cell": {"a": 15.451, "b": 3.565, "c": 10.154, "beta": 110.54}, "sites": [["V", "4i", 0.1171, 0, 0.1145], ["V", "4i", 0.2907, 0, 0.414], ["V", "4i", 0.3398, 0, 0.1114], ["O", "2a", 0, 0, 0], ["O", "4i", 0.1123, 0, 0.2672], ["O", "4i", 0.1825, 0, 0.9438], ["O", "4i", 0.2439, 0, 0.5744], ["O", "4i", 0.2672, 0, 0.2235], ["O", "4i", 0.3637, 0, 0.9258], ["O", "4i", 0.3978, 0, 0.4792], ["O", "4i", 0.4404, 0, 0.2202]], "relaxed_in": "r²SCAN", "starting_structure": "a calculated one from the Materials Project"}, "ground_state": {"method": "r²SCAN", "program": "dft", "energy_above_hull_meV_per_atom": 35, "magnetic_order": "none"}, "notes_on_the_results": {"notes": ["The bands have a gap of 1.77 eV, against a gap of 1.78 eV without spin–orbit coupling.", "Within 0.3 eV of their bottom, the conduction bands have minima at the zone-boundary point k = (1, 0, 0) (one valley). Here k is in the reciprocal axes of the conventional cell. Valleys with a barrier of under 15 meV between them count as one. Where two bands cross, the interpolation can make the crossing look like a valley.", "The sums count the calculated bands' states within 1.2 eV of the band edges, with BoltzTraP2's limit on the Fermi function's argument (fd._FD_XMAX) set to 60. For the second set, our script finds the mean squared velocity at each energy in bins of 0.005 meV, on up to eight randomly shifted k-meshes.", "BoltzTraP2 interpolated the bands from 1,743 k-points that symmetry leaves distinct, and misses further points near the edges by about 1 meV. The crystal's lattice planes lie up to 9.5 Å apart, so each k-point near a band edge was put on a line of 16 across the zone, at right angles to those planes. As a check, the sums were repeated with lines of half as many, and with a Fourier series that is smoother from one line to the next, each time with other random shifts. That changes the given tables of Seebeck coefficients and conductivities by 3% or less, with a coefficient's size taken as at least 86 μV/K and at most 500.", "The undoped values hang on the gap, and the coefficient above all on the assumption that electrons and holes have the same relaxation time. At 900 K they hold only for a perfect crystal, since a real one's defects can outnumber so few carriers. At 300 and 600 K so few carriers cross the gap that they aren't given.", "The values without an axis are for grains of all orientations side by side. In so low a symmetry the axes are the conductivity's principal ones, which are found anew at each doping and temperature. It can conduct under 5% as well along the second and along the third as it does at best, so the coefficient there is of little use.", "The remaining notes are on the crystal's structure and ground state.", "The crystal lies 35 meV per atom above another structure of this formula, one from our own calculations in space group P4/n.", "Another structure of this formula, a measured one (COD 2020756) in space group Pmmn, lies 23 meV per atom below the crystal."]}, "run_times": {"this_property": ["r²SCAN+SOC single point with band energies, 2 runs (21 atoms, 60 k-points): 31 s (bands at 56 k-points) and 73 s (bands at 177 k-points) on 16 vCPUs (AMD EPYC).", "r²SCAN+SOC single point with band energies, 7 runs (21 atoms, 60 k-points): from 69 s (bands at 222 k-points) to 4.0 min (bands at 223 k-points) on 16 vCPUs (Intel Xeon), summing to 18 min.", "BoltzTraP2, band interpolation and Boltzmann transport, 3 runs (21 atoms, 13 bands): from 39 s (883 irreducible k-points) to 62 s (1,743 irreducible k-points) on 4 vCPUs (Intel Xeon), summing to 2.7 min.", "BoltzTraP2, band interpolation and search for valleys (21 atoms, 13 bands, 193 irreducible k-points): 2 s on 4 vCPUs (AMD EPYC).", "Together these used 5.3 vCPU-hours."]}}